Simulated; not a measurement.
{"formula": "TaFe2", "space_group": "P6_3/mmc", "property": "surface energy and work function", "of": {"face": "(0 0 0 1)", "terminations": ["Ta, with Fe at 0.46 Å beneath it as cut", "3 Fe, with Ta at 1.52 Å beneath it as cut"]}, "method": {"name": "r²SCAN on a slab", "program": "dft", "known_error": "In our r²SCAN tests on four faces of Fe and Ni, work functions were 0.25 to 1.0 eV too low, and Fe's mean surface energy matched measurement; other magnets' are untested."}, "notes": ["The slab was started in the crystal's magnetic order, and no other was tried at the face.", "The surface stress is rough: in our test on one face of a metal, it went from 0.8 to 1.9 N/m with the mesh and the thickness.", "The moments are sizes, for each element's outermost atoms, however deep those lie. Each is within a sphere whose radius is about 0.4 of its atom's shortest bond, so a change in that bond at the face changes the value by that alone.", "The cut breaks 43.9 Ta–Fe (2.80 to 2.87 Å), 14.6 Fe–Fe (2.44 Å) and 4.9 Ta–Ta (3.04 Å) bonds per nm², for the two new faces together.", "The slab's two sides differ, so its energy and stress are their means, and any pair of numbers is in the order of the terminations.", "The slab is bare and stoichiometric. A learned potential (PET-OMat) chose its cut and starting positions, from which r²SCAN relaxed it, with its middle held. A reconstruction may have been missed, and no other thickness was tried.", "The values leave out spin–orbit coupling.", "The remaining notes are on the crystal's structure and ground state.", "r²SCAN can give a metal moments that are too large, or that the real one lacks, and can choose the wrong order."], "values": {"mean_surface_energy_J_per_m2": 2.89, "work_function_eV": [4.34, 4.59], "mean_tensile_surface_stress_averaged_over_directions_N_per_m": 2.1, "outer_atoms_move_out_from_slab_middle_A": [{"Ta": -0.19}, {"Fe": -0.06}], "moment_within_spheres_of_topmost_atoms_μB": [{"Fe": 2.88}, {"Fe": 2.8}], "their_moment_within_spheres_in_the_crystal_μB": [{"Fe": 2.55}, {"Fe": 2.45}]}, "structure": {"cell": {"a": 4.863, "c": 7.907}, "sites": [["Ta", "4f", "1/3", "2/3", 0.0578], ["Fe", "2a", 0, 0, 0], ["Fe", "6h", 0.8307, 0.6614, 0.25]], "relaxed_in": "r²SCAN", "starting_structure": "a calculated one from the Materials Project", "slab": {"atoms": 24, "thickness_A": 15.8, "surface_cell": {"a": 4.86, "b": 4.86, "gamma": 120.0}}}, "ground_state": {"method": "r²SCAN", "program": "dft", "energy_above_hull_meV_per_atom": 0, "magnetic_order": "ferromagnetic"}, "run_times": {"this_property": ["The learned potential PET-OMat, first guess at the structure, which DFT may not use (12 atoms): 10 s on 4 vCPUs (AMD EPYC).", "The learned potential PET-OMat, screening and relaxations of candidate slabs, 3 runs (at most 96 atoms): from 67 s (1 face) to 3.3 min (12 faces) on 16 vCPUs (AMD EPYC), summing to 5.7 min.", "r²SCAN relaxation in a fixed cell, 6 runs (spin-polarised, cell with vacuum): from 69 s (36 atoms, 40 k-points, 5 steps) to 13 min (72 atoms, 24 k-points, 6 steps) on 16 vCPUs (AMD EPYC), summing to 27 min.", "r²SCAN single point, 10 runs (spin-polarised): from 18 s (12 atoms, 1,296 k-points) to 10 min (72 atoms, 48 k-points, cell with vacuum) on 16 vCPUs (AMD EPYC), summing to 31 min.", "Together these used 17 vCPU-hours.", "These runs were for 6 cuts of its faces together."]}}